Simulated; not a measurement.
{"material": "PdSn₃ on AlGaAs₂(001)", "family": "metallic compounds on III–V and II–VI semiconductors", "design": {"semiconductor": "AlGaAs2", "face": "(001)", "contact": "PdSn3"}, "name": "PdSn₃ on AlGaAs₂(001)", "semiconductor": "AlGaAs2", "semiconductor_face": "(001)", "contact": "PdSn3", "contact_structure": "relaxed from COD 1536193", "contact_space_group": "Cmce", "spin": "none, so any magnetic order is left out", "terminating_element": null, "segregated_element": null, "method": "Periodic cells of alternating semiconductor and contact, each with two interfaces and its own orientation of the contact, which takes the strain. The learned potential PET-MAD chose each cell's endings and arrangement. Our DFT code then relaxed all but the semiconductor's middle in r²SCAN (PAW, 480 eV). A barrier joins r²SCAN's Fermi level to the bulk's HSE06 band edges through the electrostatic potential in that middle, with spin–orbit coupling in the valence edge. It and the interface energy are means of the cell's two interfaces. The interface energy is against the bulk semiconductor and the strained contact, whose strain energy is the learned potential's, at the chemical potentials given, which are in the middle of any range that is left free, and against the pure element for any added atoms. That with no reservoir has each cell at the potentials that favour it least, of those that the two crystals allow with the difference between the two mixed elements held as given. A relaxation has settled once its forces are under 0.12 eV/Å and the next step promises under 0.03 eV, or once they are under 0.35 eV/Å and two steps have gained under 0.03 eV.", "check_against_measurements": {"summary": "This method failed its comparison with measurements on such contacts. Against 47 published barriers of cleanly laid contacts on III–V crystals, nearly all pure metals and two on an antimony-covered face, it was 0.30 eV off (root mean square), and 0.19 eV too low on average. The difference between two contacts on one crystal was 0.22 eV off, which is worse than the 0.17 eV of predicting none, though the difference between two semiconductors under one metal did beat that. These compounds, the ordered alloys and interface energies are unchecked. So these values are this method's, and aren't known to be a real contact's.", "properties": {}}, "notes": ["with one cell, the barrier is that of the arrangement found, and another search could give a different one", "arsenic's chemical potential is against its layers as r²SCAN relaxed them, which lie much further apart than in grey arsenic", "every interface is clean and at 0 K; the search lets the outer 3 to 4 Å of each crystal mix, which for a reactive metal can take up most or all of the contact, as that may be only 11 Å thick", "the search is short and can miss the lowest arrangement, and the barriers have no image lowering or band bending", "the k-mesh is shifted to leave out the zone's centre, so states at a band's very edge aren't sampled; a negative barrier means that the Fermi level lies in the band, and its size is rough", "VASP supplied the band edges' small steps from the k-mesh to the true extrema, and the spin–orbit shift", "the two mixed elements' chemical potentials differ as the energies of formation of AlAs and GaAs do, or as nearly as the contact allows", "AlGaAs₂ is an ordered crystal, which stands for the alloy with equal parts", "a parent compound's calculated gap is 0.2 to 0.4 eV too narrow, so this crystal's is probably narrower than the real alloy's"], "caution": "Some of these results are doubtful; see the notes after them.", "electron_barrier_eV": 0.91, "hole_barrier_eV": 0.82, "hse06_band_gap_eV": 1.74, "interface_energy_J_per_m2": 0.63, "interface_energy_with_no_reservoir_J_per_m2": 0.86, "values_are": "means over the cells", "cells_without_a_result": 0, "barrier_standard_error_eV": 0.14, "barrier_standard_error_is": "from the 0.14 eV by which such a contact's cells usually scatter", "chemical_potentials_against_the_elements_eV": {"Al": -0.79, "Ga": -0.45, "As": -0.45, "Pd": -0.6, "Sn": -0.2}, "cells": [{"contact_face": "(100)", "contact_strains_percent": [-2.1, -2.9], "area_angstrom2": 80.6, "formula": "Al20As44Ga20Pd16Sn45", "electron_barrier_eV": 0.91, "hole_barrier_eV": 0.82, "interface_energy_J_per_m2": 0.63, "rough_electron_barriers_at_the_semiconductors_upper_and_lower_faces_from_the_field_in_its_middle_eV": [0.97, 0.86], "k_mesh": [4, 4, 1], "largest_force_eV_per_angstrom": 0.082, "relaxation_settled": true, "thickest_mixed_layer_angstrom": 0.0, "contact_atoms": 61, "contact_atoms_over_3.6_angstrom_from_the_semiconductors": 49, "structure_from_the_learned_potential": {"lattice_angstrom": [[4.015, 8.029, 0.0], [-8.029, 4.015, 0.0], [2.676, 2.376, 41.784]], "species": ["Sn", "Sn", "Sn", "Sn", "Sn", "Sn", "Sn", "Sn", "Pd", "Pd", "Pd", "Pd", "Sn", "Sn", "Sn", "Sn", "Sn", "Sn", "As", "As", "As", "As", "As", "Al", "Al", "Al", "Al", "Al", "As", "As", "As", "As", "As", "Ga", "Ga", "Ga", "Ga", "Ga", "As", "As", "As", "As", "As", "Al", "Al", "Al", "Al", "Al", "As", "As", "As", "As", "As", "Ga", "Ga", "Ga", "Ga", "Ga", "As", "As", "As", "As", "As", "Al", "Al", "Al", "Al", "Al", "As", "As", "As", "As", "As", "Ga", "Ga", "Ga", "Ga", "Ga", "As", "As", "As", "As", "As", "Al", "Al", "Al", "Al", "Al", "As", "As", "As", "As", "As", "Ga", "Ga", "Ga", "Ga", "Ga", "As", "As", "As", "As", "Sn", "Sn", "Sn", "Sn", "Sn", "Sn", "Sn", "Pd", "Pd", "Pd", "Pd", "Sn", "Sn", "Sn", "Sn", "Sn", "Sn", "Sn", "Sn", "Pd", "Pd", "Pd", "Pd", "Sn", "Sn", "Sn", "Sn", "Sn", "Sn", "Sn", "Sn", "Sn", "Sn", "Sn", "Sn", "Sn", "Sn", "Sn", "Sn", "Pd", "Pd", "Pd", "Pd"], "cartesian_positions_angstrom": [[-0.938, 1.81, -16.658], [-2.744, 11.204, -16.621], [-3.453, 3.213, -16.456], [-5.59, 5.815, -16.406], [0.52, 7.758, -16.335], [-2.81, 7.932, -16.291], [-0.907, 5.168, -16.128], [2.442, 5.07, -16.158], [2.982, 7.558, -15.221], [0.635, 3.23, -14.994], [-3.372, 5.629, -14.939], [-0.913, 9.613, -14.874], [-3.342, 10.094, -13.809], [-4.035, 3.699, -13.227], [-0.067, 1.016, -13.182], [-0.049, 7.757, -13.039], [-3.972, 7.425, -12.994], [0.028, 4.718, -12.921], [-6.079, 4.063, -11.492], [2.047, 8.13, -11.4], [-2.048, 3.995, -11.374], [-5.974, 8.036, -11.303], [-2.011, 7.941, -11.227], [-2.052, 10.074, -9.986], [2.117, 6.09, -9.966], [-6.043, 6.003, -9.924], [-2.021, 2.026, -9.911], [-2.031, 5.949, -9.863], [0.054, 6.002, -8.574], [-4.054, 2.041, -8.557], [-0.01, 1.998, -8.514], [-3.984, 10.07, -8.498], [-4.046, 6.007, -8.498], [-0.009, 8.027, -7.14], [0.029, 4.024, -7.099], [-4.01, 8.033, -7.091], [-4.027, 4.008, -7.07], [-0.004, 0.016, -7.061], [-6.026, 4.015, -5.65], [2.019, 4.016, -5.664], [1.984, 8.031, -5.678], [-1.993, 4.015, -5.68], [-1.996, 8.027, -5.682], [-2.007, 10.037, -4.256], [-6.022, 6.022, -4.256], [2.007, 6.022, -4.256], [-2.007, 2.007, -4.256], [-2.007, 6.022, -4.256], [0.0, 10.037, -2.844], [-4.015, 6.022, -2.844], [-4.015, 10.037, -2.844], [0.0, 2.007, -2.844], [0.0, 6.022, -2.844], [-4.015, 4.015, -1.422], [-4.015, 8.029, -1.422], [0.0, 0.0, -1.422], [0.0, 4.015, -1.422], [0.0, 8.029, -1.422], [-6.022, 4.015, 0.0], [2.007, 4.015, 0.0], [2.007, 8.029, 0.0], [-2.007, 4.015, 0.0], [-2.007, 8.029, 0.0], [-2.007, 10.037, 1.411], [-6.022, 6.022, 1.411], [2.007, 6.022, 1.411], [-2.007, 2.007, 1.411], [-2.007, 6.022, 1.411], [0.0, 10.037, 2.822], [-4.015, 6.022, 2.822], [-4.015, 10.037, 2.822], [0.0, 2.007, 2.822], [0.0, 6.022, 2.822], [-4.015, 4.015, 4.245], [-4.015, 8.029, 4.245], [0.0, 0.0, 4.245], [0.0, 4.015, 4.245], [0.0, 8.029, 4.245], [-6.018, 4.013, 5.666], [2.011, 4.02, 5.686], [2.009, 8.014, 5.68], [-2.008, 4.009, 5.658], [-2.013, 8.025, 5.684], [-2.025, 2.007, 7.06], [-6.011, 6.016, 7.075], [-1.996, 6.0, 7.075], [-2.033, 10.047, 7.083], [2.021, 6.019, 7.118], [-0.014, 2.019, 8.461], [-0.018, 9.995, 8.479], [-3.996, 5.981, 8.493], [-0.007, 5.996, 8.523], [-4.002, 10.085, 8.56], [-3.891, 8.001, 9.879], [-4.082, 3.947, 9.907], [-0.003, 8.006, 9.928], [0.061, 3.97, 9.938], [-0.108, 0.112, 9.975], [-5.875, 8.02, 11.235], [-6.09, 4.078, 11.328], [-1.962, 8.052, 11.432], [1.882, 8.08, 11.464], [-2.018, 3.918, 11.581], [-2.746, 10.112, 12.965], [-5.525, 6.086, 13.038], [2.246, 5.95, 13.052], [-3.167, 1.87, 13.341], [-1.771, 6.094, 13.323], [-0.212, 2.735, 13.746], [0.429, 5.118, 14.944], [-3.722, 6.739, 15.007], [-1.33, 10.681, 15.092], [-1.556, 0.976, 15.285], [-7.121, 4.479, 16.246], [-3.231, 9.155, 16.254], [-5.981, 7.244, 16.359], [2.232, 6.564, 16.412], [-3.866, 4.48, 16.428], [-1.247, 6.614, 16.435], [-1.216, 3.315, 16.605], [0.16, 9.123, 16.697], [-1.489, 0.858, 18.121], [-3.534, 6.86, 17.953], [-5.544, 2.855, 18.005], [0.537, 4.901, 17.977], [-5.148, 5.176, 19.42], [0.879, 7.179, 19.517], [-1.932, 8.58, 19.469], [0.159, 2.566, 19.486], [-3.815, 11.275, 19.481], [-1.81, 5.284, 19.466], [-3.203, 2.508, 19.56], [-5.187, 8.515, 19.426], [-2.2, 9.495, 22.385], [-0.177, 3.48, 22.339], [-0.106, 0.107, 22.352], [-2.108, 6.167, 22.36], [1.196, 6.302, 22.411], [-4.81, 4.197, 22.304], [-4.861, 7.571, 22.287], [-2.876, 1.511, 22.4], [-4.517, 9.897, 23.858], [-2.466, 3.8, 23.853], [-6.518, 5.824, 23.712], [-0.523, 7.904, 23.884]]}, "structure_relaxed_in_r2scan": {"lattice_angstrom": [[4.015, 8.029, 0.0], [-8.029, 4.015, 0.0], [2.648, 2.371, 41.869]], "species": ["Sn", "Sn", "Sn", "Sn", "Sn", "Sn", "Sn", "Sn", "Pd", "Pd", "Pd", "Pd", "Sn", "Sn", "Sn", "Sn", "Sn", "Sn", "As", "As", "As", "As", "As", "Al", "Al", "Al", "Al", "Al", "As", "As", "As", "As", "As", "Ga", "Ga", "Ga", "Ga", "Ga", "As", "As", "As", "As", "As", "Al", "Al", "Al", "Al", "Al", "As", "As", "As", "As", "As", "Ga", "Ga", "Ga", "Ga", "Ga", "As", "As", "As", "As", "As", "Al", "Al", "Al", "Al", "Al", "As", "As", "As", "As", "As", "Ga", "Ga", "Ga", "Ga", "Ga", "As", "As", "As", "As", "As", "Al", "Al", "Al", "Al", "Al", "As", "As", "As", "As", "As", "Ga", "Ga", "Ga", "Ga", "Ga", "As", "As", "As", "As", "Sn", "Sn", "Sn", "Sn", "Sn", "Sn", "Sn", "Pd", "Pd", "Pd", "Pd", "Sn", "Sn", "Sn", "Sn", "Sn", "Sn", "Sn", "Sn", "Pd", "Pd", "Pd", "Pd", "Sn", "Sn", "Sn", "Sn", "Sn", "Sn", "Sn", "Sn", "Sn", "Sn", "Sn", "Sn", "Sn", "Sn", "Sn", "Sn", "Pd", "Pd", "Pd", "Pd"], "cartesian_positions_angstrom": [[-0.907, 1.815, -16.606], [-2.748, 11.205, -16.59], [-3.442, 3.217, -16.464], [-5.563, 5.808, -16.444], [0.515, 7.754, -16.294], [-2.778, 7.918, -16.293], [-0.901, 5.172, -16.192], [2.502, 5.09, -16.199], [2.987, 7.558, -15.203], [0.716, 3.31, -15.064], [-3.357, 5.603, -14.943], [-0.924, 9.616, -14.835], [-3.335, 10.152, -13.712], [-4.04, 3.704, -13.205], [-0.114, 1.079, -13.154], [-0.043, 7.736, -13.012], [-4.011, 7.451, -13.031], [0.039, 4.694, -12.942], [-6.087, 4.055, -11.494], [2.038, 8.101, -11.363], [-2.033, 3.974, -11.372], [-5.997, 8.025, -11.279], [-2.037, 7.935, -11.243], [-2.052, 10.06, -9.994], [2.095, 6.072, -9.947], [-6.052, 5.996, -9.918], [-2.025, 2.007, -9.904], [-2.03, 5.94, -9.877], [0.038, 6.0, -8.549], [-4.059, 2.035, -8.544], [-0.015, 1.994, -8.495], [-3.987, 10.062, -8.49], [-4.044, 6.0, -8.492], [-0.013, 8.027, -7.134], [0.022, 4.019, -7.094], [-4.011, 8.027, -7.095], [-4.033, 4.004, -7.072], [-0.005, 0.009, -7.062], [-6.029, 4.014, -5.65], [2.018, 4.015, -5.667], [1.985, 8.031, -5.678], [-2.002, 4.014, -5.679], [-2.002, 8.027, -5.68], [-2.007, 10.037, -4.256], [-6.022, 6.022, -4.256], [2.007, 6.022, -4.256], [-2.007, 2.007, -4.256], [-2.007, 6.022, -4.256], [0.0, 10.037, -2.844], [-4.015, 6.022, -2.844], [-4.015, 10.037, -2.844], [0.0, 2.007, -2.844], [0.0, 6.022, -2.844], [-4.015, 4.015, -1.422], [-4.015, 8.029, -1.422], [0.0, 0.0, -1.422], [0.0, 4.015, -1.422], [0.0, 8.029, -1.422], [-6.022, 4.015, 0.0], [2.007, 4.015, 0.0], [2.007, 8.029, 0.0], [-2.007, 4.015, 0.0], [-2.007, 8.029, 0.0], [-2.007, 10.037, 1.411], [-6.022, 6.022, 1.411], [2.007, 6.022, 1.411], [-2.007, 2.007, 1.411], [-2.007, 6.022, 1.411], [0.0, 10.037, 2.822], [-4.015, 6.022, 2.822], [-4.015, 10.037, 2.822], [0.0, 2.007, 2.822], [0.0, 6.022, 2.822], [-4.015, 4.015, 4.245], [-4.015, 8.029, 4.245], [0.0, 0.0, 4.245], [0.0, 4.015, 4.245], [0.0, 8.029, 4.245], [-6.017, 4.017, 5.655], [2.009, 4.022, 5.672], [2.009, 8.013, 5.668], [-2.008, 4.01, 5.648], [-2.011, 8.025, 5.67], [-2.018, 2.006, 7.056], [-6.009, 6.019, 7.073], [-1.994, 6.002, 7.074], [-2.023, 10.047, 7.075], [2.021, 6.018, 7.118], [-0.01, 2.026, 8.45], [-0.008, 9.999, 8.466], [-3.995, 5.99, 8.484], [-0.006, 5.992, 8.516], [-3.991, 10.082, 8.54], [-3.891, 8.008, 9.882], [-4.076, 3.956, 9.894], [0.012, 8.007, 9.915], [0.047, 3.971, 9.948], [-0.095, 0.108, 9.956], [-5.884, 8.027, 11.236], [-6.076, 4.079, 11.301], [-1.948, 8.066, 11.413], [1.904, 8.093, 11.43], [-2.029, 3.914, 11.586], [-2.737, 10.126, 12.95], [-5.504, 6.088, 13.018], [2.245, 5.975, 13.033], [-3.213, 1.83, 13.325], [-1.737, 6.109, 13.284], [-0.219, 2.667, 13.688], [0.424, 5.055, 14.93], [-3.692, 6.746, 14.977], [-1.365, 10.745, 15.096], [-1.548, 0.954, 15.27], [-7.136, 4.503, 16.266], [-3.215, 9.165, 16.245], [-5.95, 7.235, 16.376], [2.233, 6.534, 16.366], [-3.858, 4.493, 16.423], [-1.263, 6.614, 16.4], [-1.217, 3.3, 16.57], [0.151, 9.126, 16.614], [-1.498, 0.863, 18.092], [-3.564, 6.859, 17.962], [-5.557, 2.842, 17.983], [0.512, 4.932, 17.951], [-5.136, 5.155, 19.445], [0.89, 7.182, 19.522], [-1.975, 8.588, 19.486], [0.13, 2.603, 19.481], [-3.814, 11.293, 19.488], [-1.812, 5.312, 19.476], [-3.239, 2.475, 19.541], [-5.237, 8.48, 19.471], [-2.226, 9.465, 22.398], [-0.198, 3.468, 22.393], [-0.083, 0.101, 22.389], [-2.074, 6.152, 22.384], [1.199, 6.316, 22.421], [-4.787, 4.215, 22.381], [-4.882, 7.548, 22.349], [-2.928, 1.571, 22.435], [-4.531, 9.881, 23.896], [-2.454, 3.826, 23.963], [-6.529, 5.822, 23.808], [-0.528, 7.922, 23.929]]}}], "notes_on_the_results": {"notes": ["in cell 1 the two interfaces together are rich in the semiconductor's anions, as the search could choose among a face's endings and add atoms; a real contact with fewer to draw on could have another barrier", "the search could add or remove atoms at the chemical potentials given, as if from a reservoir, and the interface energy includes what that gained; had the two crystals been their only source, with pure elements left over or the alloy's proportions shifted, the same cells would give 0.86 J/m², or less if those elements reacted in turn", "along (001) this ordered alloy is a stack of pure planes, and the search tried only three of each face's four endings, so which parent compound's layer meets the contact, and a surplus of up to a plane, may come from that limit or from only a slight preference"]}, "run_times": ["structure search with the learned potential PET-MAD (145 atoms): 507 s on 16 vCPUs (Intel Xeon).", "r²SCAN relaxation in our DFT code (145 atoms): 179 s on 16 vCPUs (AMD EPYC).", "r²SCAN single point in our DFT code (145 atoms): 909 s on 60 vCPUs (Intel Xeon)."]}